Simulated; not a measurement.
{"formula": "NbTe2", "space_group": "C2/m", "property": "shifts of the vibrations at Γ with pressure", "method": {"name": "harmonic modes at Γ, from force constants by displacements in r²SCAN+rVV10, in cells with 2% less and more volume, with the shape and atoms relaxed", "program": "The DFT code, with our own scripts for the modes and their slopes", "known_error": "In our only test on a metal, Sb, the slope was nearly twice the measured one, while in 14 insulators without moments, half of 62 measured slopes, all under 10 cm⁻¹ per GPa, were met within 0.4."}, "notes": ["A Grüneisen parameter is −d ln ν/d ln V, and a slope is that times the frequency over the bulk modulus, both at zero pressure and 0 K.", "In our tests, two codes' Grüneisen parameters differed by up to 0.15 for lines above 170 cm⁻¹, and mostly by up to 0.4 for those from 90 to 150, and none under 90 was compared. For a line near 90 cm⁻¹ that pressure softens fast, they were −5.9 and −4.4.", "In our tests on 20 non-magnetic metals in r²SCAN, 1.5 times the k-points along each axis changed the highest line's Grüneisen parameter by 3% or less in 18, and by 10 and 14% in the other two.", "The cell's angles change too, so the axes' changes needn't add up to the volume's.", "The k-points can move a metal's low modes far: in our tests a denser mesh raised one by half in one metal, and made a large imaginary one real in another.", "The values leave out spin–orbit coupling."], "caution": "Some of these results are doubtful; see the notes after them.", "structure": {"cell": {"a": 14.75, "b": 3.677, "c": 9.444, "beta": 110.59}, "sites": [["Nb", "2a", 0, 0, 0], ["Nb", "4i", 0.362, 0, 0.7106], ["Te", "4i", 0.004, 0, 0.3067], ["Te", "4i", 0.2956, 0, 0.381], ["Te", "4i", 0.3516, 0, 0.9874]], "relaxed_in": "r²SCAN+rVV10", "starting_structure": "a measured one from the Crystallography Open Database"}, "values": {"highest_mode_slope_cm-1_per_GPa": 3.1, "highest_mode_gruneisen_parameter": 0.42, "least_gruneisen_parameter_of_modes_from_50_cm-1": 0.42, "modes": [{"frequency_cm-1": 57, "symmetry": "Ag", "allowed_in": "Raman", "gruneisen_parameter": 1.2, "slope_cm-1_per_GPa": 1.8, "kinetic_energy_and_motion": "Te 77%, Nb 23%"}, {"frequency_cm-1": 65, "symmetry": "Bu", "allowed_in": "infrared", "gruneisen_parameter": 0.8, "slope_cm-1_per_GPa": 1.4, "kinetic_energy_and_motion": "Te 76%, Nb 24%"}, {"frequency_cm-1": 71, "symmetry": "Bg", "allowed_in": "Raman", "gruneisen_parameter": 0.5, "slope_cm-1_per_GPa": 0.9, "kinetic_energy_and_motion": "Te 73%, Nb 27%"}, {"frequency_cm-1": 72, "symmetry": "Au", "allowed_in": "infrared", "gruneisen_parameter": 0.5, "slope_cm-1_per_GPa": 0.9, "kinetic_energy_and_motion": "Te 79%, Nb 21%"}, {"frequency_cm-1": 78, "symmetry": "Bu", "allowed_in": "infrared", "gruneisen_parameter": 1.4, "slope_cm-1_per_GPa": 2.9, "kinetic_energy_and_motion": "Te 71%, Nb 29%"}, {"frequency_cm-1": 91, "symmetry": "Ag", "allowed_in": "Raman", "gruneisen_parameter": 0.6, "slope_cm-1_per_GPa": 1.5, "kinetic_energy_and_motion": "Te 81%, Nb 19%"}, {"frequency_cm-1": 104, "symmetry": "Bg", "allowed_in": "Raman", "gruneisen_parameter": 0.7, "slope_cm-1_per_GPa": 1.9, "kinetic_energy_and_motion": "Te 96%"}, {"frequency_cm-1": 106, "symmetry": "Au", "allowed_in": "infrared", "gruneisen_parameter": 1.1, "slope_cm-1_per_GPa": 3.2, "kinetic_energy_and_motion": "Te 90%"}, {"frequency_cm-1": 109, "symmetry": "Ag", "allowed_in": "Raman", "gruneisen_parameter": 0.9, "slope_cm-1_per_GPa": 2.5, "kinetic_energy_and_motion": "Te 98%"}, {"frequency_cm-1": 111, "symmetry": "Bg", "allowed_in": "Raman", "gruneisen_parameter": 0.9, "slope_cm-1_per_GPa": 2.6, "kinetic_energy_and_motion": "Te 98%"}, {"frequency_cm-1": 116, "symmetry": "Bu", "allowed_in": "infrared", "gruneisen_parameter": 1.5, "slope_cm-1_per_GPa": 4.8, "kinetic_energy_and_motion": "Te 93%"}, {"frequency_cm-1": 130, "symmetry": "Ag", "allowed_in": "Raman", "gruneisen_parameter": 1.0, "slope_cm-1_per_GPa": 3.5, "kinetic_energy_and_motion": "Te 97%"}, {"frequency_cm-1": 143, "symmetry": "Bu", "allowed_in": "infrared", "gruneisen_parameter": 0.8, "slope_cm-1_per_GPa": 2.9, "kinetic_energy_and_motion": "Te 78%, Nb 22%"}, {"frequency_cm-1": 150, "symmetry": "Ag", "allowed_in": "Raman", "gruneisen_parameter": 0.9, "slope_cm-1_per_GPa": 3.5, "kinetic_energy_and_motion": "Te 98%"}, {"frequency_cm-1": 155, "symmetry": "Au", "allowed_in": "infrared", "gruneisen_parameter": 1.4, "slope_cm-1_per_GPa": 5.8, "kinetic_energy_and_motion": "Nb 73%, Te 27%; stretches Nb–Te"}, {"frequency_cm-1": 160, "symmetry": "Ag", "allowed_in": "Raman", "gruneisen_parameter": 0.7, "slope_cm-1_per_GPa": 3.0, "kinetic_energy_and_motion": "Te 94%"}, {"frequency_cm-1": 170, "symmetry": "Bg", "allowed_in": "Raman", "gruneisen_parameter": 0.91, "slope_cm-1_per_GPa": 4.2, "kinetic_energy_and_motion": "Nb 67%, Te 33%; stretches Nb–Te"}, {"frequency_cm-1": 176, "symmetry": "Bu", "allowed_in": "infrared", "gruneisen_parameter": 0.68, "slope_cm-1_per_GPa": 3.2, "kinetic_energy_and_motion": "Te 55%, Nb 45%; stretches Nb–Te"}, {"frequency_cm-1": 179, "symmetry": "Au", "allowed_in": "infrared", "gruneisen_parameter": 0.85, "slope_cm-1_per_GPa": 4.1, "kinetic_energy_and_motion": "Nb 70%, Te 30%; stretches Nb–Te"}, {"frequency_cm-1": 213, "symmetry": "Bu", "allowed_in": "infrared", "gruneisen_parameter": 0.56, "slope_cm-1_per_GPa": 3.2, "kinetic_energy_and_motion": "Nb 81%, Te 19%; stretches Nb–Te"}, {"frequency_cm-1": 220, "symmetry": "Ag", "allowed_in": "Raman", "gruneisen_parameter": 0.57, "slope_cm-1_per_GPa": 3.4, "kinetic_energy_and_motion": "Nb 74%, Te 26%; stretches Nb–Te"}, {"frequency_cm-1": 225, "symmetry": "Bu", "allowed_in": "infrared", "gruneisen_parameter": 0.6, "slope_cm-1_per_GPa": 3.6, "kinetic_energy_and_motion": "Nb 71%, Te 29%; stretches Nb–Te"}, {"frequency_cm-1": 256, "symmetry": "Ag", "allowed_in": "Raman", "gruneisen_parameter": 0.46, "slope_cm-1_per_GPa": 3.2, "kinetic_energy_and_motion": "Nb 70%, Te 30%; stretches Nb–Te"}, {"frequency_cm-1": 269, "symmetry": "Bu", "allowed_in": "infrared", "gruneisen_parameter": 0.42, "slope_cm-1_per_GPa": 3.1, "kinetic_energy_and_motion": "Nb 68%, Te 32%; stretches Nb–Te"}], "bulk_modulus_GPa": 37, "percent_change_of_axes_for_1_percent_of_volume": {"a": 0.53, "b": 0.17, "c": 0.46}}, "ground_state": {"method": "r²SCAN+rVV10", "program": "dft", "energy_above_hull_meV_per_atom": 0, "magnetic_order": "none"}, "notes_on_the_results": {"notes": ["If it's really a metal, free electrons largely hide the infrared lines.", "A separate calculation of its harmonic spectrum, by frozen waves, found no imaginary mode at its own wavevectors."]}, "run_times": {"this_property": ["r²SCAN+rVV10 relaxation in a fixed cell, 9 runs (9 atoms, 441 k-points): from 26 s (3 steps) to 42 s (5 steps) on 16 vCPUs (AMD EPYC), summing to 5.0 min.", "r²SCAN+rVV10 finite-difference Γ-point phonons with their ground state, 3 runs (9 atoms, 441 k-points): 9.9 to 14 min each on 16 vCPUs (AMD EPYC), summing to 35 min.", "Together these used 11 vCPU-hours."]}}